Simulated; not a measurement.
{"formula": "CuZnSb2", "space_group": "Amm2", "property": "electric field gradients and quadrupole couplings", "method": {"name": "r²SCAN", "program": "dft", "known_error": "In our tests on 74 crystals, 83 quadrupole couplings of various elements lay typically 10% from the measured ones, and within 25% four times in five, though small ones can be far off."}, "notes": ["The gradients are for atoms at rest. Vzz is the tensor's principal value of largest size. A coupling is the size of eQVzz/h, for the isotope's tabulated quadrupole moment Q (Stone, IAEA, INDC(NDS)-0833, 2021). A site's number counts its element's sites in the structure's order.", "Spin–orbit coupling is left out, which can move the gradients at and beside Sb. In our tests it moved some heavy elements' by next to nothing, and Bi's in Bi₂Se₃ by over half."], "caution": "Some of these results are doubtful; see the notes after them.", "structure": {"cell": {"a": 4.473, "b": 5.117, "c": 7.776}, "sites": [["Cu", "2a", 0, 0, 0], ["Zn", "2b", 0.5, 0, 0.1573], ["Sb", "2a", 0, 0, 0.3568], ["Sb", "2b", 0.5, 0, 0.8122]], "relaxed_in": "r²SCAN", "starting_structure": "a calculated one from the Alexandria database"}, "values": {"sites": {"Cu": {"Vzz_1e21_V_per_m2": 1.76, "asymmetry": 0.92, "Vzz_axis": "along b", "isotope": "63Cu", "quadrupole_coupling_size_MHz": 9.38, "highest_NQR_line_MHz": 5.31}, "Zn": {"Vzz_1e21_V_per_m2": 4.91, "asymmetry": 0.34, "isotope": "67Zn", "quadrupole_coupling_size_MHz": 14.5, "highest_NQR_line_MHz": 4.25}, "Sb1": {"Vzz_1e21_V_per_m2": -19.4, "asymmetry": 0.43, "isotope": "121Sb", "quadrupole_coupling_size_MHz": 255, "highest_NQR_line_MHz": 73.9}, "Sb2": {"Vzz_1e21_V_per_m2": -16.9, "asymmetry": 0.51, "isotope": "121Sb", "quadrupole_coupling_size_MHz": 222, "highest_NQR_line_MHz": 63.7}}}, "ground_state": {"method": "r²SCAN", "program": "dft", "energy_above_hull_meV_per_atom": 129, "magnetic_order": "none"}, "notes_on_the_results": {"notes": ["By Löwdin's projections, Cu's d orbitals hold 9.76 electrons, and dxy + dx²−y² − (dxz + dyz)/2 − dz² is −0.02, with z along the axis of Vzz. These counts move charge from anions to cations, so they compare only between sites with like neighbours, and to about 0.03 electron. A positive imbalance makes Vzz more positive, but uneven p orbitals, which aren't counted, often outweigh it.", "At Zn, Sb1 and Sb2, a coarser mesh of k-points may change the gradient by up to a quarter, or by 0.04 × 10²¹ V/m² where it is small.", "Where the asymmetry is near 1, Vzz's sign and axis say little."]}, "run_times": {"this_property": ["r²SCAN single point with electric field gradients, 2 runs (4 atoms): 34 s (4,320 k-points) and 46 s (12,096 k-points) on 16 vCPUs (Intel Xeon).", "r²SCAN single point (4 atoms, 2,376 k-points): 1.8 min on 4 vCPUs (Intel Xeon).", "Together these used 28 vCPU-minutes."]}}